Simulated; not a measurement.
{"formula": "Na4SbI", "space_group": "I4_1/amd", "property": "Bader charges", "method": {"name": "r²SCAN+rVV10, with Bader's analysis of the density", "program": "our DFT code", "known_error": "In our tests on over 100 crystals, our DFT code's and VASP's mean charges of an element differed by 0.01 e in the median, and by about 0.3 e at most, in perchlorates, where our DFT code's match a calculation with all the electrons."}, "notes": ["A Bader charge is not an oxidation state: in a salt it's usually smaller, and in an alloy it also counts how the atoms share the space.", "Our own script averages the atoms' charges, and gives any maximum of the density on a bond between two like atoms of a non-metal or metalloid to those atoms.", "The values leave out spin–orbit coupling.", "The remaining notes are on the crystal's structure and ground state.", "Without spin–orbit coupling, a narrow gap in r²SCAN+rVV10 of a compound of Sb, Te, Hg or Tl can be too wide as well as too narrow."], "structure": {"origin_choice": 2, "cell": {"a": 7.393, "c": 14.823}, "sites": [["Na", "16f", 0.2203, 0, 0], ["Sb", "4a", 0, 0.75, 0.125], ["I", "4b", 0, 0.25, 0.375]], "relaxed_in": "r²SCAN+rVV10", "starting_structure": "a calculated one from the Alexandria database"}, "values": {"mean_charges_e": {"Na": 0.81, "Sb": -2.25, "I": -0.98}, "mean_basin_volumes_Å3": {"Na": 11.9, "Sb": 83.2, "I": 69.0}}, "ground_state": {"method": "r²SCAN+rVV10", "program": "our DFT code", "energy_above_hull_meV_per_atom": 54, "magnetic_order": "none"}, "run_times": {"this_property": ["Our DFT code, r²SCAN+rVV10 single point with Bader charges (12 atoms, 5×5×5 k-mesh): 16 s on 4 vCPUs (AMD EPYC)."]}}